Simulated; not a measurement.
{"formula": "CrTaMoO6", "space_group": "C2/c", "property": "relaxed structure and formation energy", "method": {"name": "r²SCAN+U (U = 1 eV on Cr and 2.7 eV on Mo)", "program": "dft", "known_error": "On oxides and halides with a U in our tests, it missed measured formation enthalpies by 0.03 eV per atom and volumes by 1% on average. Its competing phases and elements may have used any of our builds. Put on one zero, their energies agreed within 0.13 meV per atom in nine of ten, but about one magnetic run in fifty ended in another state."}, "notes": ["A learned potential took the relaxation's first steps, and DFT finished it. No distortion of lower symmetry was looked for, except any that an order of spins or orbitals brings, so the crystal may be unstable against one.", "The values with spin–orbit coupling rest on a further run, with no atom moved and the spins started along c. All the others leave it out.", "The hull is built from a list of measured and predicted phases of these elements, in the same method. Most of those were relaxed by a learned potential and then loosely by DFT, which in a few left the potential's cell as it was.", "The energies of the metals with a U, and of O₂, F₂ and Cl₂, each have a shift that is fitted to measured formation enthalpies.", "A label such as O1 counts that element's sites, in the structure's order.", "Through its 6 O, Cr shares edges with 3 Ta, and corners with 6 Mo. Through its 6 O, Ta shares edges with 3 Cr, and corners with 6 Mo. Through its 6 O, Mo shares corners with 6 Cr and 6 Ta.", "The formation energy is relative to Cr's fitted energy, bcc Ta, Mo's fitted energy and O₂'s fitted energy.", "Our list of phases has no other structure of this formula, so none was compared.", "The gap in r²SCAN+U may be too narrow, but a U on Mo or W can also open a gap in a crystal that is really a metal.", "r²SCAN+U can choose the wrong magnetic order, or give one to a crystal that really has none.", "With a U, an order of the d orbitals can distort a crystal far more than it really does."], "caution": "Some of these results are doubtful; see the notes after them.", "structure": {"cell": {"a": 5.058, "b": 8.674, "c": 8.996, "beta": 90.98}, "sites": [["Cr", "4e", 0, 0.3325, 0.25], ["Ta", "4e", 0, 0.6632, 0.25], ["Mo", "4a", 0, 0, 0], ["O", "8f", 0.1604, 0.4977, 0.6311], ["O", "8f", 0.1624, 0.1654, 0.632], ["O", "8f", 0.1651, 0.1682, 0.1299]], "relaxed_in": "r²SCAN+U (U = 1 eV on Cr and 2.7 eV on Mo)", "before_relaxation": {"source": "a calculated one from the Alexandria database", "space_group": "P-31c", "cell": {"a": 5.1, "c": 9.155}, "sites": [["Cr", "2c", "1/3", "2/3", 0.25], ["Ta", "2d", "2/3", "1/3", 0.25], ["Mo", "2b", 0, 0, 0], ["O", "12i", 0.0046, 0.3367, 0.6316]]}}, "values": {"formation_energy_eV_per_atom": -2.533, "energy_above_hull_meV_per_atom": 68, "band_gap_eV": 0.9, "gap_is_direct": true, "least_direct_gap_eV": 0.9, "density_g_per_cm3": 7.15, "volume_Å3_per_atom": 10.96, "magnetic_order": "ferromagnetic", "kind_of_order_is_decided_in_this_method": true, "net_moment_μB_per_formula_unit": 5.0, "formation_energy_with_spin_orbit_eV_per_atom": -2.531, "band_gap_with_spin_orbit_eV": 0.9, "dimensions_of_bonding": 3, "is_polar": false, "nearest_neighbours_Å": {"Ta–O": 1.94, "Cr–O": 1.98, "Mo–O": 2.03}, "neighbours": {"Cr": "6 O (2 at 1.98, 2 at 1.99 and 2 at 2.00 Å) [CrO₆ octahedron, angles 85 to 95°]", "Ta": "6 O (2 at 1.94, 2 at 1.99 and 2 at 2.01 Å) [TaO₆ octahedron, angles 85 to 94°]", "Mo": "6 O (2 at 2.03, 2 at 2.04 and 2 at 2.10 Å) [MoO₆ octahedron]", "O1": "1 Ta at 1.94 Å, 1 Cr at 2.00 Å and 1 Mo at 2.10 Å", "O2": "1 Cr at 1.99 Å, 1 Ta at 2.01 Å and 1 Mo at 2.03 Å", "O3": "1 Cr at 1.98 Å, 1 Ta at 1.99 Å and 1 Mo at 2.04 Å"}, "shortest_distances_of_other_pairs_Å": {"Cr–Ta": 2.87, "Ta–Mo": 3.64, "Cr–Mo": 3.66}, "lowest_mixture_of_other_formulas": [{"formula": "CrTaO4", "space_group": "I4_1md", "share_of_atoms": 0.667, "formation_energy_eV_per_atom": -2.875, "structure_is_from": "the Materials Project"}, {"formula": "MoO2", "space_group": "P4_2/mnm", "share_of_atoms": 0.333, "formation_energy_eV_per_atom": -2.052, "structure_is_from": "the Materials Project"}], "energy_above_that_mixture_meV_per_atom": 68}, "notes_on_the_results": {"notes": ["The crystal's relaxation began in space group P-31c with 18 atoms in the primitive cell, and didn't keep that symmetry.", "The gap depends on the magnetic order: on the k-points of the final runs in r²SCAN+U, an order with opposed spins at +2.0 meV per Cr or Mo atom has a gap about 0.4 eV wider than the given order's.", "Occupations of the d shells' natural orbitals, out of 1 for each spin, with U = 1 eV on Cr and 2.7 eV on Mo: Cr, majority 0.97 × 3, 0.33 × 2 and minority 0.24, 0.23, 0.09 × 3; Mo, majority 0.97 × 2, 0.36, 0.33, 0.32 and minority 0.31, 0.29, 0.19, 0.12 × 2.", "The electrons with a U may settle in several states, and this is the lowest that a search found in this cell. The orbitals with a U have less symmetry than the starting structure, and the atoms were free to follow.", "The band gap is direct, at the zone-boundary point k = (0, 1, 0). Both edges of the gap belong to the majority spin. Here k is in the reciprocal axes of the conventional cell."]}, "run_times": {"relaxation_and_ground_state": ["The learned potential PET-OMat, first guess at the structure, which DFT may not use (18 atoms): 14 s on 4 vCPUs (Intel Xeon).", "r²SCAN+U single point, 7 runs (spin-polarised): from 10 s (18 atoms, 48 k-points) to 35 s (36 atoms, 16 k-points, light settings) on 4 vCPUs (AMD EPYC), summing to 2.5 min.", "r²SCAN+U single point, 14 runs (spin-polarised): from 10 s (18 atoms, 256 k-points) to 82 s (72 atoms, 48 k-points, light settings) on 16 vCPUs (AMD EPYC), summing to 7.4 min.", "r²SCAN+U search for the lowest filling of the orbitals, 2 runs (spin-polarised, light settings): 37 s (36 atoms, 12 k-points) and 75 s (18 atoms, 18 k-points) on 4 vCPUs (AMD EPYC).", "r²SCAN+U relaxation, 3 runs (spin-polarised): from 16 s (18 atoms, 144 k-points, 5 steps) to 63 s (36 atoms, 54 k-points, 11 steps) on 16 vCPUs (AMD EPYC), summing to 2.3 min.", "r²SCAN+U single point (18 atoms, 144 k-points, light settings): 18 s on 4 vCPUs (AMD EPYC).", "r²SCAN+U single point with band energies, 4 runs (18 atoms, spin-polarised): from 10 s (60 k-points, bands at 15 k-points) to 36 s (180 k-points, bands at 172 k-points) on 16 vCPUs (AMD EPYC), summing to 80 s.", "r²SCAN+U+SOC single point with band energies (18 atoms, 60 k-points, bands at 15 k-points): 31 s on 16 vCPUs (AMD EPYC).", "Together these used 3.4 vCPU-hours."]}}